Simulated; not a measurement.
{"fragment": "MoCpN(CO)", "formula": "MoC6H5NO", "abbreviations": {"Cp": "cyclopentadienyl, C5H5"}, "face": "Mo(110)", "about": "Part of a network of reactions for the thermal atomic layer deposition of Mo on itself. The slab was cut from the crystal at rev-vdW-DF2's lattice (a = 3.149 Å), and is 6.7 Å thick, with its lowest 50% of atoms held. In rev-vdW-DF2's tests of this slab with Cl, CO and an adatom, a finer k-mesh than the energies' moved an energy of adsorption by up to 0.03 eV (1.5%), a wider cell (where the site was the same) by 0.02 eV (0.8%), and more held layers by 0.02 eV (0.9%), where the percentages are of those energies' mean size. ", "method": "Plane-wave PAW DFT. rev-vdW-DF2 made the structures and vibrations, from starts that learned potentials proposed, and r²SCAN+rVV10, optB88-vdW and RPBE are single points on those structures. optB88-vdW is close kin to rev-vdW-DF2, so their agreement shows little, and RPBE has no dispersion, so it binds large fragments too weakly. A star marks what is adsorbed. Each fragment is alone in its cell on a clean face, where a film that grows is crowded and rough. Energies are electronic, with no zero-point energy unless they say so. The slab is Mo64, with its lowest 32 atoms held, in a cell of 1.12 nm² by 25 Å, with a dipole correction. Its k-mesh is 2×2 shifted for structures and 3×3 for energies, which are extrapolated from a Gaussian smearing of 0.2 eV. Each energy had a search for lower electronic states. rev-vdW-DF2's also tested for a magnet, and the other methods have spin only where it found one. Free molecules and solids were relaxed in rev-vdW-DF2 too, in cells and meshes of their own, and each method has one cutoff for them and the slab. Atoms count as bonded within 1.22 times the sum of their covalent radii plus 0.1 Å, and hollows of different stacking aren't told apart. Wavenumbers are with the slab held still, so by the reduced mass the stretch of a bond to one of its atoms is too low, by up to about half where that atom is much the lighter.", "search": "The learned potential PET-MAD relaxed 112 starts, which were made by docking it at random sites. It then tried 96 changes to the lowest. Another learned potential relaxed 144 more starts. DFT relaxed 5 of the proposed structures.", "known_errors": ["Against 9 binding energies of H, O and small molecules on Ru, Rh and Ir, derived from measurements, the mean absolute error was 0.33 eV (29% of the mean size) in rev-vdW-DF2, 0.49 (43%) in r²SCAN+rVV10, 0.33 (29%) in optB88-vdW and 0.29 (25%) in RPBE. In rev-vdW-DF2, all of them were too strong. RPBE's error is mostly that of NH₃ and two alkanes, which it binds too weakly or not at all. In rev-vdW-DF2, 7 differences between them of over 0.2 eV (0.61 on average) were 25% off, and 100% had the right sign. So rev-vdW-DF2 missed our pass mark (0.2 eV and 25%, with differences under 50% off and 85% right in sign). Trends between faces are barely tested. No measured case had a halogen, a precursor or a large ligand, or was on Mo or a compound.", "In all 26 whole reactions that were checked against tabulated enthalpies (of metal halides, carbonyls and RuO₄), all four methods put the way from the gaseous precursor to the film too far uphill, by a mean 1.6 to 1.9 eV a molecule (47% to 57% of the mean size). Their spread doesn't show this error, and how it's shared among the steps is unknown.", "A random 75 early fragments were searched again, about three times as hard and from another seed. In rev-vdW-DF2 that found a state over 0.1 eV lower (3% of a mean formation energy) in 6 of them, by at most 0.8 eV. The larger ones among them had had about 50 to 65 starts on PET-MAD, where later ones have 112."], "first_starts_that_became_something_else_on_PET-MAD": {"Mo([O][C]12[CH]3[CH][CH]1[CH]2[CH]3)N*": 2, "MoCpN* + CO*": 1, "Mo(cyclo[CCHCHCHCH])N(CO)* + H*": 1}, "formation_energy_eV": {"reaction": "Mo(solid) + 6 CH4(g) + H2O(g) + NH3(g) → MoCpN(CO)* + 12 H2(g)", "rev-vdW-DF2": 3.42, "r²SCAN+rVV10": 4.11, "optB88-vdW": 3.31, "RPBE": 5.74, "range": "2.43 eV, 59% of their mean size (0.80 eV without RPBE)", "signs": "agree"}, "in_rev-vdW-DF2": {"bonded": "Mo to 4 Mo; C to 3 Mo; O to 2 Mo; N to 3 Mo", "bonds_to_the_slab_Å": {"Mo1–Mo(s)": [2.56, 2.72, 3.02, 3.07], "C12–Mo(s)": [2.14, 2.26, 2.41], "O13–Mo(s)": [2.15, 2.4], "N14–Mo(s)": [2.06, 2.07, 2.08]}, "own_bonds_Å": {"Mo1–C2": 2.36, "Mo1–C4": 2.34, "C2–C4": 1.43, "Mo1–C6": 2.34, "C4–C6": 1.43, "Mo1–C8": 2.35, "C6–C8": 1.42, "Mo1–C10": 2.37, "C2–C10": 1.43, "C8–C10": 1.43, "Mo1–C12": 2.05, "C12–O13": 1.35, "Mo1–N14": 2.09}, "bader_charge_e": -1.84, "bader_charges_e": {"Mo1": 1.04, "C2": -0.13, "C4": -0.13, "C6": -0.12, "C8": -0.12, "C10": -0.14, "C12": -0.21, "O13": -1.08, "N14": -1.28}, "work_function_eV": {"clean": 4.84, "with_it": 4.22}, "d_band_centre_of_the_bonded_atoms_when_clean_eV": -0.21, "largest_move_of_a_slab_atom_Å": 0.18, "wavenumbers_cm-1": "36 58 61 147 151 164 188 296 329 335 348 361 389 417 488 505 513 586 590 786 796 807 820 823 878 884 994 1000 1046 1050 1074 1105 1245 1342 1352 1408 1414 3135 3136 3146 3149 3157", "poses_and_their_eV_above_it_on_the_structures_mesh": [["Mo to 4 Mo; C to 3 Mo; O to 2 Mo; N to 3 Mo", 0.0], ["Mo to 4 Mo; C to 3 Mo; O to 1 Mo; N to 3 Mo", 0.02], ["Mo to 4 Mo; C to 3 Mo; O to 2 Mo; N to 3 Mo", 0.04]], "structure_Å": "Mo1 0.00 0.00 2.09; C2 0.82 1.68 3.54; H3 1.13 2.66 3.20; C4 -0.49 1.30 3.97; H5 -1.37 1.94 3.96; C6 -0.45 -0.07 4.38; H7 -1.30 -0.65 4.74; C8 0.88 -0.54 4.20; H9 1.22 -1.55 4.39; C10 1.66 0.53 3.69; H11 2.72 0.49 3.44; C12 -1.96 0.12 1.50; O13 -3.28 0.16 1.80; N14 0.51 -1.87 1.31; Mo(s) -0.87 -1.11 -0.04; Mo(s) -1.58 1.59 -0.01; Mo(s) 1.99 -1.08 0.10; Mo(s) 1.10 1.48 0.09; Mo(s) -3.47 -1.10 0.07; Mo(s) -4.37 1.49 0.12; Mo(s) 0.24 -3.56 0.15"}, "run_times": ["a search for a fragment's poses with the learned potential PET-MAD (78 atoms): 654 s on 16 vCPUs (AMD EPYC).", "relaxations with a learned potential, and not DFT (78 atoms): 28 s on one shared H100.", "rev-vdW-DF2 relaxation of a slab, 6 runs (64 to 78 atoms): 29 to 671 s each on 16 vCPUs (AMD EPYC).", "rev-vdW-DF2 single point on a slab, with a search for lower electronic states, 4 runs (64 to 78 atoms): 20 to 460 s each on 16 vCPUs (AMD EPYC).", "r²SCAN+rVV10 single point on a slab, with a search for lower electronic states, 2 runs (64 to 78 atoms): 166 to 234 s each on 16 vCPUs (AMD EPYC).", "optB88-vdW single point on a slab, with a search for lower electronic states, 2 runs (64 to 78 atoms): 41 to 101 s each on 16 vCPUs (AMD EPYC).", "RPBE single point on a slab, with a search for lower electronic states, 2 runs (64 to 78 atoms): 45 to 67 s each on 16 vCPUs (AMD EPYC).", "rev-vdW-DF2 force constants of an adsorbate by finite differences in the DFT code, 3 runs (78 atoms): 438 to 769 s each on 16 vCPUs (AMD EPYC)."]}